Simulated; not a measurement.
{"formula": "La2CdIn", "space_group": "Fm-3m", "property": "Bader charges", "method": {"name": "r²SCAN, with Bader's analysis of the density", "program": "our DFT code", "known_error": "In our tests on over 100 crystals, our DFT code's and VASP's mean charges of an element differed by 0.01 e in the median, and by about 0.3 e at most, in perchlorates, where our DFT code's match a calculation with all the electrons."}, "notes": ["A Bader charge is not an oxidation state: in a salt it's usually smaller, and in an alloy it also counts how the atoms share the space.", "Our own script averages the atoms' charges, and gives any maximum of the density on a bond between two like atoms of a non-metal or metalloid to those atoms.", "Electrons between the atoms, as in an electride, count as an atom's unless the density has a maximum there."], "caution": "The crystal's structure or ground state is in some doubt; see the notes after the results.", "values": {"mean_charges_e": {"La": 1.19, "Cd": -0.94, "In": -1.44}, "mean_basin_volumes_Å3": {"La": 26.8, "Cd": 32.2, "In": 37.6}}, "structure": {"cell": {"a": 7.904}, "sites": [["La", "8c", 0.25, 0.25, 0.25], ["Cd", "4a", 0, 0, 0], ["In", "4b", 0.5, 0.5, 0.5]], "relaxed_in": "r²SCAN", "starting_structure": "a calculated one from the Materials Project"}, "ground_state": {"method": "r²SCAN", "program": "our DFT code", "energy_above_hull_meV_per_atom": 0, "magnetic_order": "ferromagnetic"}, "notes_on_the_results": {"notes": ["The remaining notes are on the crystal's structure and ground state.", "DFT often gives a metal weak moments that the real one lacks, so this one's may not be real."]}, "run_times": {"this_property": ["Our DFT code, r²SCAN single point with Bader charges (4 atoms, 12×12×12 k-mesh, spin-polarised): 20 s on 4 vCPUs (AMD EPYC)."]}}